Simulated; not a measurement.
{"formula": "KZnBP2O8", "space_group": "C2/c", "property": "effective masses", "method": {"name": "r²SCAN without spin–orbit coupling or phonons, as the bare bands' conductivity masses, averaged over each edge's carriers at 300 K", "program": "The DFT code and BoltzTraP2 26.3.1", "known_error": "We have no test on bands as narrow as its holes', whose masses depend strongly on the functional, and whose real carriers often hop as small polarons, while in our tests the electrons' masses of 12 semiconductors were 8% off HSE06's."}, "notes": ["A carrier's mass is the harmonic mean over directions.", "The distance to the next band is the least at one k-point, among the states within 0.1 eV of the edge.", "Values are capped at 50 mₑ. A heavier mass is only rough, and the interpolation's noise can make it far too light.", "Coordinates of k are in the reciprocal axes of the conventional cell.", "The remaining notes are on the crystal's structure and ground state.", "The gap in r²SCAN is typically 20 to 30% too narrow, by our tests."], "structure": {"cell": {"a": 12.571, "b": 12.775, "c": 8.442, "beta": 91.24}, "sites": [["K", "4e", 0, 0.0332, 0.25], ["K", "4e", 0, 0.4035, 0.25], ["Zn", "8f", 0.1251, 0.1885, 0.5627], ["B", "8f", 0.1841, 0.3903, 0.9256], ["P", "8f", 0.1298, 0.1802, 0.9394], ["P", "8f", 0.1913, 0.418, 0.5918], ["O", "8f", 0.0194, 0.135, 0.9631], ["O", "8f", 0.1246, 0.2987, 0.9819], ["O", "8f", 0.1356, 0.332, 0.4957], ["O", "8f", 0.1483, 0.4752, 0.0294], ["O", "8f", 0.1501, 0.4171, 0.7637], ["O", "8f", 0.1737, 0.1618, 0.7766], ["O", "8f", 0.1886, 0.0902, 0.4151], ["O", "8f", 0.2015, 0.1257, 0.0677]], "relaxed_in": "r²SCAN", "starting_structure": "a measured one from the Crystallography Open Database"}, "values": {"electron_mass_mₑ": 0.61, "electron_masses_by_direction_mₑ": {"at 15° from [10−1]": 0.58, "at 7° from [101]": 0.62, "along b": 0.63}, "electron_density_of_states_mass_mₑ": 0.6, "effective_density_of_conduction_states_at_300_K_per_cm3": 1.2e+19, "conduction_bottom_at": "Γ", "distance_to_the_next_conduction_band_eV": 1.27, "hole_mass_mₑ": 8.4, "hole_masses_by_direction_mₑ": {"along c": 4.8, "along b": 7.1, "along a": "over 50"}, "hole_density_of_states_mass_mₑ": 8.4, "effective_density_of_valence_states_at_300_K_per_cm3": 6.1e+20, "valence_top_at": "zone-boundary point k = (0, 1, 0)", "distance_to_the_next_valence_band_eV": 0.0}, "ground_state": {"method": "r²SCAN", "program": "dft", "energy_above_hull_meV_per_atom": 0, "magnetic_order": "none"}, "notes_on_the_results": {"notes": ["Holes, whose edge lies at the zone-boundary point k = (0, 1, 0): 4.77 mₑ along c, 7.13 along b and 150 along a, with a harmonic mean of 8.42. Their density-of-states mass, with all bands and valleys, is 8.39 mₑ. At the edge's own wavevector, the next band lies 0.08 eV lower. Among the states within 0.1 eV of the edge, that vertical distance falls to zero."]}, "run_times": {"this_property": ["r²SCAN single point with band energies, 5 runs (52 atoms, 16 k-points): from 25 s (bands at 32 k-points) to 83 s (bands at 217 k-points) on 16 vCPUs (AMD EPYC), summing to 5.3 min.", "BoltzTraP2, band interpolation and Boltzmann transport (52 atoms, 12 bands, 345 irreducible k-points): 5 s on 4 vCPUs (Intel Xeon).", "Together these used 86 vCPU-minutes."]}}